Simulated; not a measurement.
{"formula": "TlCoF3", "space_group": "Pm-3m", "property": "magnetic ground state among collinear orders", "method": {"name": "r²SCAN+U (U = 2.3 eV on Co)", "program": "dft", "known_error": "On oxides and halides with a U in our tests, it told rightly whether a magnet has a net moment or is an antiferromagnet in 158 of 184, missed measured ordered moments by 0.3 μB on average, and gave an order to 10 of 11 that really have none. Its competing phases and elements may have used one too. Put on one zero, their energies agreed within 0.13 meV per atom in nine of ten, but about one magnetic run in fifty ended in another state."}, "notes": ["The moments are spins alone, and a site's is that within a sphere whose radius is about 0.4 of its atom's shortest bond.", "The values with spin–orbit coupling rest on a further run, with no atom moved and the spins started along c. All the others leave it out.", "In our tests on five chlorides and bromides, the gap in r²SCAN with a U was up to 1.5 eV too narrow. We have tested no fluoride, whose gap may be several eV too narrow."], "caution": "Some of these results are doubtful; see the notes after them.", "structure": {"cell": {"a": 4.136}, "sites": [["Tl", "1a", 0, 0, 0], ["Co", "1b", 0.5, 0.5, 0.5], ["F", "3c", 0, 0.5, 0.5]], "relaxed_in": "r²SCAN+U (U = 2.3 eV on Co)", "starting_structure": "a calculated one from the Materials Cloud three-dimensional crystals database, as copied in the data set Massive Atomic Diversity"}, "values": {"magnetic_order": "antiferromagnetic", "kind_of_order_is_decided_in_this_method": true, "net_moment_μB_per_formula_unit": 0.0, "site_moments_μB": {"Co": [2.65, -2.65]}, "with_spin_orbit": {"sizes_of_spin_moments_μB": {"Co": 2.65}}, "without_it_on_the_same_k_points": {"sizes_of_spin_moments_μB": {"Co": 2.65}}, "list_of_orders": [{"order": "the ground state's order (spins opposed in all of the Co–Co pairs at 4.14 Å)", "energy_meV_per_magnetic_atom": -41}, {"order": "spins opposed in 2/3 of the Co–Co pairs at 4.14 Å", "energy_meV_per_magnetic_atom": -28}, {"order": "spins opposed in 1/3 of the Co–Co pairs at 4.14 Å", "energy_meV_per_magnetic_atom": -14.6}, {"order": "parallel spins", "energy_meV_per_magnetic_atom": 0}]}, "ground_state": {"method": "r²SCAN+U", "program": "dft", "energy_above_hull_meV_per_atom": 0}, "notes_on_the_results": {"notes": ["By their coarse meshes of k-points, the list's energies can be several meV off.", "Spins are opposed in all of the Co–Co pairs at 4.14 Å and in none at 5.84 Å. The spins form alternating (1 1 −1) layers, 2.4 Å apart. In the usual cubic axes of the undistorted crystal, they are (111) layers. The pairs that F bridges at over 140° are Co–F–Co at 4.14 Å (180°), all opposed.", "This is the lowest state found from seven collinear starts. The list's distances and energies, per Co, are from rougher runs with fewer k-points, on the structure to which parallel spins first relaxed. With the two compared states relaxed and with the full k-points, this state lies 36 meV per Co below parallel spins. The list leaves out the state without moments, which lies at +2586.", "Parallel spins gain 5.1 meV per Co when they are relaxed from bonds that are long and short in turn from ion to ion, which the starting structure's symmetry forbids. The comparison of the orders is with that state, and so holds a change of structure, and perhaps of the orbitals' filling, that the list's differences don't.", "The electrons with a U may settle in several states, and this is the lowest that a search found in this cell. The orbitals with a U have less symmetry than the starting structure, and the atoms were free to follow. A run that starts from free atoms' orbitals, with high parallel spins, ends instead in a metal. Before DFT's relaxation, which may have begun from a structure that a learned potential had relaxed, that lies 226 meV per atom above the lowest state that a search of the orbitals finds."]}}